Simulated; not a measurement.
{"formula": "Sr2ZrTiO6", "space_group": "Fm-3m", "property": "relaxed structure and formation energy", "method": {"name": "r²SCAN", "program": "dft", "known_error": "On oxides and halides in our tests, it missed measured formation enthalpies by 0.07 eV per atom and volumes by 1% on average. Its competing phases and elements may have used any of our builds. Put on one zero, their energies agreed within 0.13 meV per atom in nine of ten, but about one magnetic run in fifty ended in another state."}, "notes": ["A learned potential took the relaxation's first steps, and DFT finished it. No distortion of lower symmetry was looked for, except any that an order of spins or orbitals brings, so the crystal may be unstable against one.", "The hull is built from a list of measured and predicted phases of these elements, in the same method. Most of those were relaxed by a learned potential and then loosely by DFT, which in a few left the potential's cell as it was.", "In our tests the cohesive energies of 22 transition metals missed by 0.4 eV per atom on average, and a compound carries its elements' errors in proportion.", "The relaxed crystal is itself among the listed phases, one from the Materials Project.", "The gap in r²SCAN is typically 20 to 30% too narrow, by our tests."], "structure": {"cell": {"a": 8.049}, "sites": [["Sr", "8c", 0.25, 0.25, 0.25], ["Zr", "4a", 0, 0, 0], ["Ti", "4b", 0.5, 0.5, 0.5], ["O", "24e", 0.2574, 0, 0]], "relaxed_in": "r²SCAN", "before_relaxation": {"source": "a calculated one from the Materials Project", "space_group": "Fm-3m", "cell": {"a": 8.131}, "sites": [["Sr", "8c", 0.25, 0.25, 0.25], ["Zr", "4a", 0, 0, 0], ["Ti", "4b", 0.5, 0.5, 0.5], ["O", "24e", 0.2579, 0, 0]]}}, "values": {"formation_energy_eV_per_atom": -3.496, "energy_above_hull_meV_per_atom": 27, "cohesive_energy_eV_per_atom": 6.6, "band_gap_eV": 2.91, "gap_is_direct": true, "least_direct_gap_eV": 2.91, "density_g_per_cm3": 5.23, "volume_Å3_per_atom": 13.04, "magnetic_order": "none", "dimensions_of_bonding": 3, "is_polar": false, "nearest_neighbours_Å": {"Ti–O": 1.95, "Zr–O": 2.07, "Sr–O": 2.85}, "neighbours": {"Sr": "12 O at 2.85 Å [SrO₁₂ cuboctahedron]", "Zr": "6 O at 2.07 Å [ZrO₆ octahedron]", "Ti": "6 O at 1.95 Å [TiO₆ octahedron]", "O": "1 Ti at 1.95 Å, 1 Zr at 2.07 Å (Ti–O–Zr 180°) and 4 Sr at 2.85 Å"}, "shortest_distances_of_other_pairs_Å": {"Sr–Zr": 3.49, "Sr–Ti": 3.49}, "lowest_mixture_of_other_formulas": [{"formula": "SrTiO3", "space_group": "I4/mcm", "share_of_atoms": 0.5, "formation_energy_eV_per_atom": -3.454, "structure_is_from": "the Materials Project"}, {"formula": "SrZrO3", "space_group": "Pnma", "share_of_atoms": 0.5, "formation_energy_eV_per_atom": -3.592, "structure_is_from": "the Materials Project"}], "energy_above_that_mixture_meV_per_atom": 27}, "notes_on_the_results": {"notes": ["Through its 12 O, Sr shares faces with 6 Sr, 4 Zr and 4 Ti, and corners with 12 Sr. Through its 6 O, Zr shares faces with 8 Sr, and corners with 6 Ti. Through its 6 O, Ti shares faces with 8 Sr, and corners with 6 Zr.", "The formation energy is relative to fcc Sr (ferromagnetic in r²SCAN, unlike the real metal; the moments lower that metal by about 8 meV per Sr atom), ω-Zr (lower in r²SCAN than its usual form), ω-Ti (lower in r²SCAN than its usual form) and O₂ molecules.", "Another structure of this formula, one from the Materials Project in space group I4/m, lies 13 meV per atom below the crystal. That structure has a formation energy of −3.509 eV per atom and 12.9 Å³ per atom, and is listed with 10 atoms in its primitive cell. On its own mesh of k-points, that structure's gap is 3.1 eV in r²SCAN. The Materials Project or the COD lists a sample in that space group.", "No moments survive from a start with parallel spins.", "The band gap is direct, at Γ."]}, "run_times": {"relaxation_and_ground_state": ["The learned potential PET-MAD, first guess at the structure, which DFT may not use (10 atoms): 10 s on 4 vCPUs (Intel Xeon).", "r²SCAN single point, 2 runs (10 atoms): 6 s (4×4×4 k-mesh, spin-polarised) and 6 s (7×7×7 k-mesh) on 4 vCPUs (AMD EPYC).", "r²SCAN relaxation (10 atoms, 4×4×4 k-mesh, 4 steps): 10 s on 4 vCPUs (AMD EPYC).", "r²SCAN single point with band energies, 2 runs (10 atoms, 4×4×4 k-mesh): 4 s (bands at 2 k-points) and 7 s (bands at 32 k-points) on 4 vCPUs (AMD EPYC).", "Together these used 2.9 vCPU-minutes."]}}